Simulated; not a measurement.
{"formula": "AuSc7S5", "space_group": "Cmcm", "property": "Bader charges", "method": {"name": "r²SCAN, with Bader's analysis of the density", "program": "our DFT code", "known_error": "In our tests on over 100 crystals, our DFT code's and VASP's mean charges of an element differed by 0.01 e in the median, and by about 0.3 e at most, in perchlorates, where our DFT code's match a calculation with all the electrons."}, "notes": ["Sites are numbered by element in the order of the structure's list, and are given only where an element's atoms differ by 0.05 e or more.", "A Bader charge is not an oxidation state: in a salt it's usually smaller, and in an alloy it also counts how the atoms share the space.", "Our own script averages the atoms' charges, and gives any maximum of the density on a bond between two like atoms of a non-metal or metalloid to those atoms.", "Electrons between the atoms, as in an electride, count as an atom's unless the density has a maximum there.", "The values leave out spin–orbit coupling."], "structure": {"cell": {"a": 3.657, "b": 12.12, "c": 21.986}, "sites": [["Au", "4c", 0, 0.1993, 0.25], ["Sc", "4c", 0, 0.5241, 0.25], ["Sc", "8f", 0, 0.0901, 0.1102], ["Sc", "8f", 0, 0.1849, 0.6766], ["Sc", "8f", 0, 0.3618, 0.0363], ["S", "4a", 0, 0, 0], ["S", "8f", 0, 0.2752, 0.5716], ["S", "8f", 0, 0.4519, 0.1412]], "relaxed_in": "r²SCAN", "starting_structure": "a calculated one from the Alexandria database"}, "values": {"mean_charges_e": {"Au": -2.51, "Sc": 1.53, "S": -1.65}, "charges_of_unlike_sites_e": {"Sc1": 1.47, "Sc2": 1.61, "Sc3": 1.39, "Sc4": 1.63, "S1": -1.57, "S2": -1.64, "S3": -1.68}, "mean_basin_volumes_Å3": {"Au": 37.2, "Sc": 11.9, "S": 24.6}}, "ground_state": {"method": "r²SCAN", "program": "our DFT code", "energy_above_hull_meV_per_atom": 5, "magnetic_order": "none"}, "run_times": {"this_property": ["Our DFT code, r²SCAN single point with Bader charges (26 atoms, 216 k-points): 32 s on 16 vCPUs (AMD EPYC)."]}}